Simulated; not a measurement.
{"formula": "Cs3Rb2KF6", "space_group": "C2/m", "property": "band gap", "method": {"name": "HSE06, without phonons or spin–orbit coupling, but for the values that name the coupling", "program": "dft"}, "notes": ["Coordinates of k are in the reciprocal axes of the conventional cell."], "structure": {"cell": {"a": 7.062, "b": 12.229, "c": 7.083, "beta": 109.41}, "sites": [["Cs", "2a", 0, 0, 0], ["Cs", "4g", 0, 0.3324, 0], ["Rb", "4h", 0, 0.1665, 0.5], ["K", "2d", 0, 0.5, 0.5], ["F", "4i", 0.2533, 0, 0.7294], ["F", "8j", 0.2374, 0.3385, 0.7277]], "relaxed_in": "r²SCAN", "starting_structure": "a calculated one from the Alexandria database"}, "values": {"band_gap_eV": 7.51, "gap_type": "indirect", "valence_top_at": "zone-boundary point k = (0, 1, 0)", "conduction_bottom_at": "Γ", "least_direct_gap_eV": 7.55, "least_direct_gap_at": "Γ", "band_gap_with_spin_orbit_eV": 7.5}, "ground_state": {"method": "r²SCAN", "program": "dft", "energy_above_hull_meV_per_atom": 13, "band_gap_eV": 6.33, "magnetic_order": "none"}, "notes_on_the_results": {"notes": ["The gap with spin–orbit coupling is HSE06's, less the 0.01 eV that the coupling takes from the gap in r²SCAN on this structure."], "on_the_method": {"known_error": "In our tests on 19 halides to which it gave over 6 eV, HSE06 was 2 eV narrower than the measured gap on average."}}, "run_times": {"this_property": ["HSE06 single point with band energies (12 atoms, 3×3×3 k-mesh, bands at 6 k-points): 19 s on 16 vCPUs (Intel Xeon).", "r²SCAN+SOC single point with band energies (12 atoms, 32 k-points, with a search for the band edges over many further k-points): 21 s on 16 vCPUs (Intel Xeon).", "Together these used 11 vCPU-minutes.", "Of these, the runs added for a study of the band edges with spin–orbit coupling (methods run: r²SCAN+SOC) used 5.6 vCPU-minutes.", "A calculation may also rest on runs that weren't added for it."]}}